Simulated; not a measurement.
{"formula": "Ca2InVO6", "space_group": "P2_1/c", "property": "Seebeck coefficient against doping and temperature", "of": {"carriers": "electrons"}, "method": {"name": "Boltzmann equation at a constant relaxation time, on HSE06's bands with spin–orbit coupling, as our own script fitted them to its levels and r²SCAN's", "program": "The DFT code and BoltzTraP2 26.3.1", "known_error": "In our only tests with gaps over 1 eV in r²SCAN, on three oxides and TiCoSb, whose gaps reach 2.2 eV, it fell short of all 14 measured coefficients, typically by a third."}, "notes": ["BoltzTraP2 interpolated the bands from 162 k-points that symmetry leaves distinct, and misses further points near the edges by about 5 meV.", "Each mass is that of one parabolic band with as many electrons and the same conductivity or Seebeck coefficient.", "The values without an axis are for grains of all orientations side by side. In so low a symmetry the axes are the conductivity's principal ones, which are found anew at each doping and temperature.", "While one sign of carrier conducts, the coefficient depends on how the relaxation time changes with energy, and not on its length. The second set of values has scattering in proportion to the density of states, which in doped crystals missed measurements by more, nearly always falling short, and sometimes had the wrong sign.", "Doping only moves the Fermi level in the static crystal's bands, which is crude at 10²¹ per cm³. Phonon drag and polarons are left out, and whether the crystal can be so doped or so heated isn't calculated.", "The remaining notes are on the crystal's structure and ground state.", "In our tests on thirteen oxides of pentavalent V, the gap in r²SCAN was from 13% narrower than the measured one to 30% wider, and more often wider."], "caution": "Some of these results are doubtful; see the notes after them.", "structure": {"cell": {"a": 5.404, "b": 5.593, "c": 9.45, "beta": 125.08}, "sites": [["Ca", "4e", 0.2346, 0.0553, 0.7485], ["In", "2a", 0, 0, 0], ["V", "2d", 0.5, 0, 0.5], ["O", "4e", 0.172, 0.1861, 0.4534], ["O", "4e", 0.2641, 0.7207, 0.446], ["O", "4e", 0.3634, 0.0323, 0.2677]], "relaxed_in": "r²SCAN", "starting_structure": "a guess, made by putting other elements into a known structure and scaling its cell"}, "values": {"net_doping_per_cm3": [1e+18, 1e+19, 1e+20, 1e+21], "seebeck_coefficient_microvolt_per_K": {"300 K": [-585, -389, -214, -113], "600 K": [-764, -566, -372, -200], "900 K": [-840, -642, -444, -254]}, "seebeck_coefficient_with_scattering_by_density_of_states_microvolt_per_K": {"300 K": [-488, -292, -109, 24], "600 K": [-637, -439, -244, -65], "900 K": [-723, -524, -327, -136]}, "seebeck_coefficient_by_axis_microvolt_per_K": {"best conducting": {"300 K": [-581, -385, -209, -114], "600 K": [-754, -556, -361, -190], "900 K": [-832, -634, -436, -246]}, "second": {"300 K": [-590, -394, -219, -100], "600 K": [-761, -563, -368, -193], "900 K": [-831, -633, -435, -244]}, "third": {"300 K": [-582, -386, -215, -144], "600 K": [-796, -599, -405, -238], "900 K": [-873, -674, -477, -286]}}, "conductivity_over_relaxation_time_1e18_per_ohm_m_s": {"300 K": [0.014, 0.14, 1.2, 7.1], "600 K": [0.0056, 0.056, 0.54, 4.3], "900 K": [0.0032, 0.032, 0.32, 2.9]}, "conductivity_over_relaxation_time_by_axis_1e18_per_ohm_m_s": {"best conducting": {"300 K": [0.019, 0.19, 1.7, 9.2], "600 K": [0.0071, 0.071, 0.68, 5.3], "900 K": [0.0039, 0.039, 0.39, 3.5]}, "second": {"300 K": [0.017, 0.17, 1.5, 9.1], "600 K": [0.0068, 0.068, 0.66, 5.3], "900 K": [0.0038, 0.038, 0.38, 3.4]}, "third": {"300 K": [0.0063, 0.062, 0.54, 3.1], "600 K": [0.0028, 0.028, 0.27, 2.3], "900 K": [0.0019, 0.019, 0.19, 1.8]}}, "fermi_level_above_the_conduction_band_bottom_eV": {"300 K": [-0.11, -0.05, 0.02, 0.1], "600 K": [-0.32, -0.2, -0.08, 0.04], "900 K": [-0.57, -0.4, -0.22, -0.03]}, "conductivity_mass_in_electron_masses": {"300 K": [2.0, 2.0, 2.3, 4.0], "600 K": [5.0, 5.1, 5.2, 6.5], "900 K": [8.8, 8.8, 8.9, 9.8]}, "seebeck_mass_in_electron_masses": {"300 K": [2.0, 2.1, 2.3, 4.2], "600 K": [4.1, 4.1, 4.2, 4.8], "900 K": [4.9, 4.9, 4.9, 5.0]}, "highest_power_factor_over_relaxation_time_1e10_W_per_m_K2_s": {"300 K": 9.1, "600 K": 17, "900 K": 18}, "doping_at_that_power_factor_per_cm3": {"300 K": 1e+21, "600 K": 1e+21, "900 K": 1e+21}, "seebeck_coefficient_at_that_power_factor_microvolt_per_K": {"300 K": -113, "600 K": -200, "900 K": -254}, "gap_of_these_bands_eV": 3.31}, "ground_state": {"method": "r²SCAN", "program": "dft", "energy_above_hull_meV_per_atom": 89, "magnetic_order": "none"}, "notes_on_the_results": {"notes": ["The bands are r²SCAN's, corrected by a fit to HSE06's own levels at 38 k-points. Near the edges the fit misses a point that is left out of it by about 6 meV, on average.", "The bands have a gap of 3.31 eV, against a gap of 2.30 eV in r²SCAN with spin–orbit coupling.", "Within 0.3 eV of their bottom, the conduction bands have minima at Γ (one valley), at the zone-boundary point k = (0.5, 0, −1) (one valley, 0.08 eV higher), at the zone-boundary point k = (0.5, 0.5, −0.5) (one valley, shared by 2 bands, 0.13 eV higher), at Γ (one valley, 0.16 eV higher) and further off at other points. Here k is in the reciprocal axes of the conventional cell. Valleys with a barrier of under 15 meV between them count as one.", "The highest power factor is sought among the dopings of 10¹⁷ to 10²¹ per cm³ that give the coefficient the carriers' own sign, and leave the Fermi level within 0.5 eV of the gap. At 300, 600 and 900 K it is still rising at one of those limits."]}, "run_times": {"this_property": ["r²SCAN+SOC single point with band energies, 6 runs (20 atoms, 36 k-points): from 8 s (bands at 5 k-points) to 53 s (bands at 74 k-points) on 16 vCPUs, summing to 3.0 min.", "Gaussian-process model of a hybrid's correction to the bands, 3 runs: 1 to 3 s each on 4 vCPUs (Intel Xeon), summing to 6 s.", "HSE06+SOC single point with band energies, 3 runs (20 atoms, 18 k-points, light settings): from 2.0 min (bands at 9 k-points) to 2.5 min (bands at 12 k-points) on 16 vCPUs (Intel Xeon), summing to 6.9 min.", "BoltzTraP2, band interpolation and Boltzmann transport (20 atoms, 20 bands, 162 irreducible k-points): 10 s on 4 vCPUs (Intel Xeon).", "BoltzTraP2, band interpolation and search for valleys (20 atoms, 20 bands, 162 irreducible k-points): 5 s on 4 vCPUs (Intel Xeon).", "Together these used 2.7 vCPU-hours."]}}